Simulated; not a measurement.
{"formula": "Mn4Zn9", "space_group": "I-43m", "property": "magnetic moments under pressure", "method": {"name": "r²SCAN, from cells of slightly less and more volume with the shape and atoms relaxed, at 0 K", "program": "dft", "known_error": "In our tests of r²SCAN on three strongly magnetic metals, the net moment's fall with pressure was within 12% of the measured one in two of them, but three times too small in YFe₂, and in 29 crystals whose d ln m/d ln V was 1 or more, another meta-GGA found no magnetic order in half, and typically differed by a factor of two in the rest."}, "notes": ["The remaining notes are on the crystal's structure and ground state.", "r²SCAN can give a metal moments that are too large, or that the real one lacks, and can choose the wrong order."], "caution": "The crystal's structure or ground state is in some doubt; see the notes after the results.", "structure": {"cell": {"a": 9.063}, "sites": [["Mn", "8c", 0.1077, 0.1077, 0.1077], ["Mn", "8c", 0.3262, 0.3262, 0.3262], ["Zn", "12e", 0.3563, 0, 0], ["Zn", "24g", 0.1874, 0.1874, 0.5336]], "relaxed_in": "r²SCAN", "starting_structure": "a guess, made by putting other elements into another crystal's structure, and relaxing or resizing it with learned potentials"}, "values": {"log_moment_slope_with_log_volume": 0.69, "hydrostatic_bulk_modulus_GPa": 85.9}, "ground_state": {"method": "r²SCAN", "program": "dft", "energy_above_hull_meV_per_atom": 62, "magnetic_order": "ferrimagnetic", "kind_of_order_is_decided_in_this_method": false}, "notes_on_the_results": {"notes": ["With 2% less and more volume (steps of 0.02 in ln V), and the shape and atoms relaxed, in the same magnetic order, the pressure changes by +1.80 and −1.63 GPa, which is a bulk modulus of 85.9 GPa.", "The integral of the spin density's size, which is 1.22 μB per atom, changes by −1.41% when squeezed and by +1.36% when stretched, so d ln m/d ln V is 0.69. The net moment changes by −0.082 and +0.086 μB per formula unit.", "The remaining notes are on the crystal's structure and ground state.", "The magnetic order is undecided, since the lowest states are too close to rank with confidence.", "In its magnetic order, a distortion strains the crystal by up to 0.6% and shifts atoms by up to 0.08 Å, which is averaged out in the structure that is given."]}, "run_times": {"this_property": ["r²SCAN relaxation in a fixed cell, 6 runs (26 atoms, 256 k-points, spin-polarised): from 99 s (2 steps) to 7.0 min (4 steps) on 16 vCPUs, summing to 30 min."]}}